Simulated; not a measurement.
{"formula": "Sr2CoMoO6", "space_group": "P-1", "property": "vacancy", "of": {"defect": "O vacancy", "charge": 0}, "method": {"name": "r²SCAN+U (U = 2.3 eV on Co and 2.7 eV on Mo) supercell, relaxed in a fixed cell", "program": "dft", "known_error": ""}, "notes": ["Only the neutral defect was calculated, though in a crystal with a gap a charged one may cost less.", "An element's sites are numbered in the order in which the structure lists them.", "The remaining notes are on the crystal's structure and ground state.", "In our tests on oxides, the gap in r²SCAN with a U missed measured ones by 0.5 eV on average, and was about as often too wide as too narrow.", "r²SCAN+U can choose the wrong magnetic order, or give one to a crystal that really has none.", "With a U, an order of the d orbitals can distort a crystal far more than it really does."], "caution": "Some of these results are doubtful; see the notes after them.", "values": {"formation_energy_with_its_atom_put_in_its_element_eV": null, "element_as": null, "change_of_net_moment_muB": null}, "structure": {"cell": {"a": 5.573, "b": 5.582, "c": 5.591, "alpha": 119.51, "beta": 119.88, "gamma": 90.26}, "sites": [["Sr", "2i", 0.2522, 0.747, 0.4996], ["Co", "1a", 0, 0, 0], ["Mo", "1e", 0.5, 0.5, 0], ["O", "2i", 0.2219, 0.7017, 0.9925], ["O", "2i", 0.2752, 0.2067, 0.9616], ["O", "2i", 0.2832, 0.2809, 0.5206]], "relaxed_in": "r²SCAN+U (U = 2.3 eV on Co and 2.7 eV on Mo)", "starting_structure": "a calculated one from the Materials Project"}, "ground_state": {"method": "r²SCAN+U", "program": "dft", "energy_above_hull_meV_per_atom": 0, "magnetic_order": "antiferromagnetic"}, "notes_on_the_results": {"notes": ["Those differ slightly, which adds to the error of any difference between the runs, and can by itself fail a check.", "Its energy isn't settled. It changes how the orbitals are filled over 5.0 Å away, so the supercell has left the crystal's state. In a supercell of 80 atoms that repeats every 11.1 Å, the calculation gave 4.25 eV for the vacancy on O1, against O₂'s fitted energy. The vacancy is set against the supercell relaxed without it, which lies 0.02 eV under the undistorted crystal. The cell's net moment changed by 2.00 μB. A lone vacancy's energy in this crystal may be very different, so nothing here counts as a value. A learned potential (PET-OMat) gave DFT its first guess.", "The remaining notes are on the crystal's structure and ground state.", "The crystal's relaxation began in space group I4/m with 10 atoms in the primitive cell, and didn't keep that symmetry."]}, "run_times": {"this_property": ["The learned potential PET-OMat, relaxations of a supercell with a vacancy (79 atoms, 3 defect positions): 74 s on 16 vCPUs (AMD EPYC).", "r²SCAN+U single point, with its SCF unconverged, 3 runs (79 atoms, 8 k-points, spin-polarised): 5.5 to 16 min each on 16 vCPUs, summing to 34 min.", "r²SCAN+U single point, 3 runs (79 atoms, 8 k-points, spin-polarised): 17 to 23 min each on 32 vCPUs (Intel Xeon), summing to 59 min.", "r²SCAN+U single point, 2 runs (79 atoms, 8 k-points, spin-polarised): 13 to 18 min each on 16 vCPUs (Intel Xeon).", "r²SCAN+U relaxation in a fixed cell, 23 runs (8 k-points, spin-polarised): from 67 s (80 atoms, 5 steps) to 27 min (79 atoms, 21 steps) on 16 vCPUs, summing to 4.9 h.", "r²SCAN+U single point, 9 runs (spin-polarised): from 19 s (20 atoms, 32 k-points) to 6.9 min (79 atoms, 8 k-points) on 16 vCPUs, summing to 24 min.", "Together these used 134 vCPU-hours.", "Its runs, timed or not, include those on the perfect crystal, but not any shared ones behind its element's energy."]}}